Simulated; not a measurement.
{"formula": "ZrGeTe4", "space_group": "Cmc2_1", "property": "relaxed structure and ground state", "method": {"name": "SCAN", "program": "VASP 6.6.1", "in_general": "The crystal is relaxed with density functional theory in VASP, a plane-wave PAW code, using SCAN, a meta-GGA functional, with spin. DFT starts from a learned potential's guess (PET-MAD or PET-OMat) where that lies near the starting structure, and from the starting structure too where the guess goes far. A few collinear magnetic orders are tried wherever a moment survives, and the relaxation keeps the starting symmetry unless such an order lowers it. All this is at 0 K, for perfectly ordered crystals, without zero-point energy, spin–orbit coupling, a Hubbard U or long-range dispersion forces. VASP gives the energies, forces and stresses, and our own optimiser moves the atoms and the cell, with the stress corrected for the finite cutoff.", "caveats": ["Spin–orbit coupling, which is left out, may narrow or close this gap. In our tests on 257 tellurides, pooled over methods from PBE and r²SCAN to hybrids and G₀W₀, it took 0.2 eV off the gap in the median, and up to 0.6."]}, "values": {"volume_Å3_per_atom": 30.66, "density_g_per_cm3": 6.09, "formation_energy_eV_per_atom": -0.561, "band_gap_eV": 0.46, "least_direct_gap_eV": 0.56, "magnetic_order": "none"}, "structure": {"cell": {"a": 4.016, "b": 16.545, "c": 11.077}, "sites": [["Zr", "4a", 0, 0.154, 0], ["Ge", "4a", 0, 0.2706, 0.1906], ["Te", "4a", 0, 0.1238, 0.7262], ["Te", "4a", 0, 0.2233, 0.4238], ["Te", "4a", 0, 0.3972, 0.6854], ["Te", "4a", 0, 0.477, 0.4678]], "relaxed_in": "SCAN", "starting_structure": "a measured one from the Crystallography Open Database", "before_relaxation": {"space_group": "Cmc2_1", "cell": {"a": 3.979, "b": 15.93, "c": 10.996}, "sites": [["Zr", "4a", 0, 0.1516, 0], ["Ge", "4a", 0, 0.2722, 0.1904], ["Te", "4a", 0, 0.1187, 0.7267], ["Te", "4a", 0, 0.221, 0.4236], ["Te", "4a", 0, 0.4, 0.6875], ["Te", "4a", 0, 0.4846, 0.4709]]}}, "measured": ["Measured at 150 K: a = 3.979 Å, b = 15.930 Å and c = 10.996 Å (Lee et al., Acta Crystallographica E, 2007; COD 2215468). The relaxed volume is 5.6% larger. In the measured cell, the relaxed fractional coordinates put every atom within 0.13 Å of its measured place."], "notes_on_the_results": {"notes": ["Relaxed ZrGeTe₄: space group Cmc2_1, 12 atoms in the primitive cell, 30.66 Å³ per atom, 6.09 g/cm³", "Neighbours: Zr has 1 Ge at 2.86 Å and 7 Te (4 at 2.98, 2 at 2.99 and 1 at 3.07 Å). Ge has 5 Te (2 at 2.69, 1 at 2.70 and 2 at 3.43 Å) and 1 Zr at 2.86 Å [2 more Te at 3.57 Å]. Te1 has 2 Ge at 2.69 Å (97° apart) and 1 Zr at 3.07 Å. Te2 has 1 Ge at 2.70 Å and 2 Zr at 2.98 Å. Te3 has 1 Te at 2.75 Å, 2 Zr at 2.99 Å and 2 Ge at 3.43 Å. Te4 has 1 Te at 2.75 Å and 2 Zr at 2.98 Å.", "The strongest bonds, judged by their lengths, form layers, and the shortest contact between those is Te–Te at 3.76 Å.", "DFT ends in this structure both from the starting structure and from a learned potential's guess.", "Formation energy: −0.561 eV per atom, from ω-Zr (space group P6/mmm; SCAN puts this form 15 meV per atom lower than hcp Zr), Ge (space group Fd-3m) and trigonal Te (space group P3_121).", "Magnetism: no moments survive from a start with parallel spins.", "Band gap (SCAN): 0.46 eV, indirect, from the zone-boundary point k = (0, 1, 0) to the zone-boundary point k = (0, 0, 0.5). The least direct gap is 0.56 eV, at the zone-boundary point k = (0, 1, 0). Spin–orbit coupling, which is left out, may narrow or close this gap. In our tests on 257 tellurides, pooled over methods from PBE and r²SCAN to hybrids and G₀W₀, it took 0.2 eV off the gap in the median, and up to 0.6. Here k is in the reciprocal axes of the conventional cell."]}, "run_times": {"this_calculation": ["VASP, SCAN single point, 2 runs (12 atoms, 20 k-points, spin-polarised, light settings): 18 to 23 min each on 4 vCPUs (AMD EPYC).", "VASP, SCAN single point, 2 runs (12 atoms, 80 k-points): 3.3 to 3.9 min each on 16 vCPUs.", "The learned potential PET-OMat, finite-difference Hessian to precondition DFT's relaxation, 3 runs (12 atoms): 10 to 11 s each on 4 vCPUs (AMD EPYC), summing to 32 s.", "VASP, SCAN relaxation, 3 runs (12 atoms): from 7.2 min (81 k-points, 3 steps) to 11 min (48 k-points, 5 steps) on 16 vCPUs, summing to 26 min.", "VASP, SCAN single point with band energies (12 atoms, 81 k-points, bands at 81 k-points): 8.1 min on 16 vCPUs (AMD EPYC).", "Together these used 14 vCPU-hours."]}}